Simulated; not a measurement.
{"formula": "Ba4AgCuO6", "space_group": "Cmcm", "property": "large polarons", "method": {"name": "r²SCAN, by Fröhlich's model and Feynman's solution of it, from the band masses, the Born charges and the vibrations at Γ", "program": "dft", "known_error": "In our tests on six simple semiconductors and halides, the electrons' coupling lay within 20% of the value that follows from measurements in five (listed by Devreese, arXiv:cond-mat/0004497) and was half of it in CuCl (whose measured phonon we took from memory), and holes, edges of d or f bands and compounds of Pb, Bi or Po weren't tested."}, "notes": ["Masses are in electron masses, at the polar phonons' energy from each band edge, and α is the Fröhlich coupling. The model leaves out short-range forces, which can trap a carrier whatever its α.", "Here k is in the reciprocal vectors of the cell that is given.", "The remaining notes are on the crystal's structure and ground state.", "The gap in r²SCAN is typically 20 to 30% too narrow, by our tests."], "caution": "Some of these results are doubtful; see the notes after them.", "values": {"electron_frohlich_coupling": null, "electron_polaron_binding_meV": null, "electron_polaron_mass_m_e": null, "hole_frohlich_coupling": 2.69, "hole_polaron_binding_meV": 109, "hole_polaron_mass_m_e": 2.5, "mean_longitudinal_polar_phonon_meV": 39}, "structure": {"cell": {"a": 13.126, "b": 5.708, "c": 11.317}, "sites": [["Ag", "4c", 0, 0.4267, 0.25], ["Ba", "8e", 0.3529, 0, 0], ["Ba", "8g", 0.1434, 0.9415, 0.25], ["Cu", "4a", 0, 0, 0], ["O", "8e", 0.1445, 0, 0], ["O", "8f", 0, 0.2509, 0.6015], ["O", "8g", 0.1599, 0.4194, 0.25]], "relaxed_in": "r²SCAN", "starting_structure": "a guess, made by putting other elements into another crystal's structure, and relaxing or resizing it with learned potentials"}, "ground_state": {"method": "r²SCAN", "program": "dft", "energy_above_hull_meV_per_atom": 0, "magnetic_order": "none"}, "notes_on_the_results": {"notes": ["ε∞ is 5.39 and ε₀ is 15.8, and 1/ε∞ − 1/ε₀, as a mean over directions, is 0.122. The longitudinal polar modes that screen most lie between 22 and 69 meV. One mean stands for them only roughly.", "Electrons, at a point near k = (1, 0, 0.33): the conductivity mass is 3.9, and α uses ⟨√m⟩² = 5.3. Summed over the polar modes, α is 5.52, and with a mean phonon of 38 meV the length √(ħ/2mω) is 4.3 Å. The polaron is bound by 233 meV, and its mass is 50. With the band's anisotropy, the coupling adds to the polaron's mass, to first order, as α = 8.19 would in a round band. By direction and band, the masses run from about 2.1 to 33 or more, so one mass stands for them only roughly. The polaron's binding and mass are unsure, since so strongly coupled a carrier may well trap itself and hop, which a large polaron's model doesn't describe. None of these numbers for the electrons counts as a value, since in some directions their band turns back short of the energy at which its mass is fitted, so that the fitted masses jump from one direction to the next.", "Holes, at a point near k = (0, 0.24, 0): the conductivity mass is 1.4, and α uses ⟨√m⟩² = 1.3. Summed over the polar modes, α is 2.69, and with a mean phonon of 39 meV the length √(ħ/2mω) is 8.5 Å. The polaron is bound by 109 meV, and its mass is 2.5.", "Each band within 0.12 eV of an edge is calculated out to 0.4 Å⁻¹ from it, and interpolated smoothly between the calculated directions. The conductivity mass is from the carriers' mean squared speed in those bands, by Boltzmann's weights. Their kT is set to two fifths of the phonons' energy, so that a parabolic band's current would be carried at that energy.", "For the coupling and the range of masses, a band is taken as a parabola in each direction, which understates α and the polaron's mass where it flattens further out. Where it doesn't reach the phonons' energy, the parabola is fitted where it comes nearest to that, and is rough. In the coupling, a split-off band counts by its Boltzmann factor at 300 K, or is left out if it's over 0.04 eV away and flat in some direction. A polaron's mass is the conductivity mass times the factor that Feynman's whole solution gives for the ellipsoid that best fits its band.", "With so narrow a calculated gap, ε∞ and a light band's mass can be far off, and the polarons' values with them."]}, "run_times": {"this_property": ["r²SCAN DFPT Γ-point phonons, permittivity and Born charges with their ground state (24 atoms, 40 k-points, further k-points of its own for the field's response): 2.7 min on 16 vCPUs (Intel Xeon).", "r²SCAN single point with band energies, 2 runs (24 atoms, 24 k-points): 24 s (bands at 99 k-points) and 31 s (bands at 105 k-points) on 16 vCPUs (Intel Xeon).", "r²SCAN single point with band energies (24 atoms, 24 k-points, bands at 1 k-point): 32 s on 4 vCPUs (Intel Xeon).", "Together these used 59 vCPU-minutes."]}}